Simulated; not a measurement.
{"reaction": "As(OiPr)3 → As(OiPr)2 + OiPr", "what": "Loss of OiPr from triisopropoxyarsine as a radical, in the gas", "ligands": {"OiPr": "isopropoxo"}, "about": "Each species is calculated as one uncharged molecule in vacuum, in its lowest form found, whatever its form in a real solid, liquid or vapour. Molecules are chosen to fill series, and some have never been made.", "series": ["Loss of OiPr from M(OiPr)3 as a radical, in the gas", "Loss of X from AsX3 as a radical, in the gas", "Loss of OiPr from As(OiPr)Z2 as a radical, in the gas"], "method": {"program": "The DFT code, in Gaussian basis sets, with all electrons and scalar relativity (X2C).", "structures": "Shapes, conformers and spins were searched with the learned potential OrbMol-v2. The lowest few of each spin were then relaxed in PBE0-D3(BJ), which also gave the harmonic vibrations. That used x2c-TZVPPall on C and H, and the energies' basis on other atoms.", "energies": "Single points on those structures, each with a search for lower electronic states, in x2c-TZVPPall (quadruple zeta from K on) with added diffuse functions, and with no counterpoise correction. Open shells are unrestricted, and so is a singlet where that lowers it. Each species has the spin that is lowest in ωB97M-V, which is the main method. ωB97M(2) is a double hybrid.", "CCSD(T)": "On restricted Hartree–Fock orbitals, in x2c-TZVPPall, plus MP2's change on going to x2c-QZVPPall with added diffuse functions. Hf to Hg instead have cc-pwCVTZ-PP and cc-pwCVQZ-PP, with core potentials. The valence is correlated, with any shells just under it, and the rest is frozen. It isn't extrapolated to a complete basis.", "thermal_terms": "An ideal gas at 1 bar, of rigid rotors with PBE0-D3(BJ)'s unscaled harmonic vibrations. The entropy of modes under about 100 cm⁻¹ is damped by Grimme's formula. Only one conformer counts, so entropies and free energies of floppy molecules are rough. All the methods share these terms, and the spin–orbit shift.", "charges_and_bond_orders": "Intrinsic charges and spin populations come from the DFT code's own form of intrinsic atomic orbitals, and bond orders are Wiberg–Mayer indices in similar orbitals.", "spin_orbit_coupling": "Only degenerate radicals' first-order lowering is counted, from their PBE0 orbitals, or for a free atom from the DFT code's built-in PBE atom."}, "check_against_measurements": "This reaction counts as unchecked, as the check had too few cases like it. On 36 measured main-group bond enthalpies (nearly all to H, halogens or alkyls, and none of them to Ga or In), ωB97M-V is off by a mean of 10 kJ/mol (3.1%), and passes the marks that were set beforehand.", "check_of_the_search": "Of 139 random reactions that were searched again, with 2.5 times the effort and other random starts, 0 of 263 species and 2 of 32 saddles came out over 4 kJ/mol lower. The largest fall in a barrier was 41 kJ/mol (13%). The reaction enthalpies moved by a mean of 0.1 kJ/mol (0.04%). That leaves out 1 whose repeat hadn't ended.", "products_less_reactants": {"enthalpy_at_298_K_kJ_per_mol": {"ωB97M-V": 329.6, "PBE0-D3(BJ)": 314.7, "r²SCAN-D4": 311.3, "ωB97M(2)": 340.5, "CCSD(T)": 338.7}, "agreement": "The 5 values agree on its sign. They span 29 kJ/mol, or 9% of ωB97M-V's.", "its_parts_kJ_per_mol": {"ωB97M-V electronic energy": 340.9, "spin–orbit shift": 0.0, "PBE0-D3(BJ) zero-point energy": -12.5, "heating to 298 K": 1.1}, "PBE0-D3(BJ)_entropy_at_298_K_J_per_mol_K": 197, "ωB97M-V_Gibbs_energy_at_1_bar_kJ_per_mol": {"298 K": 271, "500 K": 229, "700 K": 187}, "D3(BJ)_dispersion's_part_of_PBE0's_value_kJ_per_mol": 15.5}, "the_broken_bond_in_PBE0-D3(BJ)": {"ligand": "OiPr", "distances_Å": {"As–O": 1.791}, "bond_order": 0.78, "relaxed_force_constant_N_per_m": 321, "ligand's_intrinsic_charge_e": -0.43, "ligand's_Bader_charge_e": -0.61, "electronic_energy_to_part_the_unrelaxed_fragments_kJ_per_mol": 336, "their_relaxation_afterwards_kJ_per_mol": {"the rest": -4, "the ligand": -7}}, "ceilings_on_the_rate": {"method": "A rough ceiling, as no path was searched: the equilibrium constant, times the rate at which the two products would rejoin if every collision of hard spheres 5 Å across did so, and at most kT/h. A barrier to rejoining, a change of spin or the need to line up makes the real rate lower, perhaps by powers of ten. It's the forward rate alone, in the high-pressure limit, so a small molecule at a reactor's pressure can be far slower, and a surface far faster. The rates aren't checked against measurements, and an error of 10 kJ/mol changes one 8-fold at 300 °C. The methods share their entropies, whose error can be tenfold too, and isn't in the spread.", "200 °C": {"log10_of_the_rate_per_s": {"ωB97M-V": -16.1, "PBE0-D3(BJ)": -14.5, "r²SCAN-D4": -14.1, "ωB97M(2)": -17.3, "CCSD(T)": -17.1}, "spread_across_methods_in_powers_of_ten": 3.2, "in_ωB97M-V": {"set_by": "the products' parting", "ΔH_kJ_per_mol": 328, "log10_of_the_prefactor_of_exp(−ΔH/RT)_per_s": 20.1}}, "300 °C": {"log10_of_the_rate_per_s": {"ωB97M-V": -9.7, "PBE0-D3(BJ)": -8.4, "r²SCAN-D4": -8.1, "ωB97M(2)": -10.7, "CCSD(T)": -10.6}, "spread_across_methods_in_powers_of_ten": 2.7, "in_ωB97M-V": {"set_by": "the products' parting", "ΔH_kJ_per_mol": 327, "log10_of_the_prefactor_of_exp(−ΔH/RT)_per_s": 20.1}}, "400 °C": {"log10_of_the_rate_per_s": {"ωB97M-V": -5.3, "PBE0-D3(BJ)": -4.1, "r²SCAN-D4": -3.8, "ωB97M(2)": -6.1, "CCSD(T)": -6.0}, "spread_across_methods_in_powers_of_ten": 2.3, "in_ωB97M-V": {"set_by": "the products' parting", "ΔH_kJ_per_mol": 326, "log10_of_the_prefactor_of_exp(−ΔH/RT)_per_s": 20.0}}}, "species": [{"species": "As(OiPr)3", "name": "triisopropoxyarsine", "formula": "C9H21AsO3", "spin": "singlet", "starts_relaxed": {"by the learned potential": 48, "by DFT, until clearly higher": 2}, "in_PBE0-D3(BJ)": {"bonds_to_the_centre": [{"ligand": "OiPr", "count": 1, "distances_Å": {"As–O": 1.754}, "bond_order": 0.86, "relaxed_force_constant_N_per_m": 370, "ligand's_intrinsic_charge_e": -0.39}, {"ligand": "OiPr", "count": 1, "distances_Å": {"As–O": 1.791}, "bond_order": 0.78, "relaxed_force_constant_N_per_m": 321, "ligand's_intrinsic_charge_e": -0.43}, {"ligand": "OiPr", "count": 1, "distances_Å": {"As–O": 1.773}, "bond_order": 0.8, "relaxed_force_constant_N_per_m": 356, "ligand's_intrinsic_charge_e": -0.41}], "angles_degrees": {"O–As–O": [94, 96, 102]}, "centre's_charge_e": {"intrinsic": 1.23, "Bader": 1.8}, "dipole_moment_D": 1.7, "highest_filled_level_eV": -7.35, "orbital_gap_eV": 7.13, "zero_point_energy_kJ_per_mol": 775.7, "entropy_at_298_K_J_per_mol_K": 565, "strongest_harmonic_infrared_bands_[cm⁻¹,km/mol]": [[867, 108], [982, 213], [992, 189], [1142, 221], [3132, 191]], "atoms_Å": "As 0.000 0.000 0.000; C 2.888 2.116 0.826; C 1.385 2.221 0.966; C 0.968 3.129 2.101; O 0.849 0.915 1.232; H 3.145 1.453 0.001; H 3.322 3.099 0.634; H 3.325 1.720 1.745; H 0.959 2.594 0.029; H 1.367 4.134 1.950; H -0.118 3.195 2.166; H 1.348 2.746 3.050; C -2.738 1.943 1.084; C -2.525 1.090 -0.150; C -3.427 1.493 -1.295; O -1.179 1.205 -0.604; H -3.772 1.875 1.429; H -2.517 2.988 0.857; H -2.083 1.624 1.897; H -2.734 0.040 0.109; H -3.252 0.858 -2.165; H -3.226 2.528 -1.581; H -4.477 1.412 -1.009; C 1.858 -0.977 -3.200; C 0.780 -0.086 -2.623; C 0.553 1.166 -3.444; O 1.169 0.288 -1.301; H 1.604 -1.284 -4.216; H 1.988 -1.872 -2.589; H 2.809 -0.441 -3.228; H -0.163 -0.652 -2.584; H -0.226 1.777 -2.991; H 1.474 1.752 -3.488; H 0.258 0.911 -4.464"}}, {"species": "As(OiPr)2", "name": "diisopropoxoarsenic", "formula": "C6H14AsO2", "spin": "doublet", "⟨S²⟩_in_ωB97M-V": 0.753, "starts_relaxed": {"by the learned potential": 32, "by DFT, until clearly higher": 3}, "in_PBE0-D3(BJ)": {"bonds_to_the_centre": [{"ligand": "OiPr", "count": 2, "distances_Å": {"As–O": 1.778}, "bond_order": 0.89, "relaxed_force_constant_N_per_m": 344, "ligand's_intrinsic_charge_e": -0.39}], "angles_degrees": {"O–As–O": [101]}, "centre's_charge_e": {"intrinsic": 0.77, "Bader": 1.18}, "centre's_intrinsic_spin_population": 0.87, "dipole_moment_D": 1.26, "highest_filled_level_eV": -5.47, "orbital_gap_eV": 3.36, "zero_point_energy_kJ_per_mol": 515.3, "entropy_at_298_K_J_per_mol_K": 463, "strongest_harmonic_infrared_bands_[cm⁻¹,km/mol]": [[653, 100], [968, 130], [990, 105], [1149, 93], [3134, 128]], "atoms_Å": "As 0.000 0.000 0.000; C -0.194 3.453 0.000; C 0.228 2.550 -1.139; C -0.040 3.162 -2.496; O -0.497 1.318 -1.086; H 0.000 2.977 0.964; H 0.357 4.395 -0.030; H -1.262 3.672 -0.068; H 1.299 2.334 -1.047; H -1.106 3.366 -2.613; H 0.268 2.484 -3.293; H 0.508 4.100 -2.608; C 1.981 -1.762 -2.218; C 2.125 -0.314 -1.798; C 3.550 0.182 -1.896; O 1.717 -0.155 -0.436; H 2.285 -1.893 -3.259; H 0.945 -2.092 -2.123; H 2.607 -2.400 -1.591; H 1.483 0.308 -2.434; H 3.619 1.223 -1.579; H 4.201 -0.416 -1.255; H 3.911 0.107 -2.924"}}, {"species": "OiPr", "name": "isopropoxyl radical", "formula": "C3H7O", "smiles": "CC(C)[O]", "spin": "doublet", "⟨S²⟩_in_ωB97M-V": 0.754}], "run_times": ["search over shapes, conformers and spins, with the learned potential OrbMol-v2, 3 runs (11 to 34 atoms): 14 to 539 s each on 4 vCPUs (AMD EPYC).", "PBE0-D3(BJ) relaxations and vibrations, in the DFT code (34 atoms): 447 s on 16 vCPUs (AMD EPYC).", "single points in four functionals, with PBE0's charges and bond orders, in the DFT code (34 atoms): 218 s on 16 vCPUs (AMD EPYC).", "PBE0-D3(BJ) relaxations and vibrations, in the DFT code (23 atoms): 487 s on 8 vCPUs (AMD EPYC).", "single points in four functionals, with PBE0's charges and bond orders, in the DFT code (23 atoms): 138 s on 8 vCPUs (AMD EPYC).", "PBE0-D3(BJ) relaxations and vibrations, in the DFT code (11 atoms): 35 s on 4 vCPUs (AMD EPYC).", "single points in four functionals, with PBE0's charges and bond orders, in the DFT code (11 atoms): 49 s on 4 vCPUs (AMD EPYC).", "CCSD(T) in a triple-zeta basis, and MP2 in a quadruple-zeta one, in the DFT code, 2 runs (23 to 34 atoms): 46 to 72 s each on one H200.", "CCSD(T) in a triple-zeta basis, and MP2 in a quadruple-zeta one, in the DFT code (11 atoms): 95 s on 8 vCPUs (AMD EPYC).", "PBE0-D3(BJ) single points of the two unrelaxed fragments, in the DFT code (23 atoms): 10 s on 8 vCPUs (AMD EPYC)."]}